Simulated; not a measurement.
{"formula": "Ba3MgNb2O9", "space_group": "P-3m1", "property": "point defect", "of": {"defect": "F on O's site", "site": ["O", "6i", 0.1718, 0.8282, 0.6745]}, "method": {"name": "r²SCAN supercell at one k-point, searched from several starting structures in PBEsol, relaxed in VASP, given its energies by single points in our DFT code, corrected for its size, and set against HSE06's band edges", "program": "VASP 6.6.1 for the supercells' structures, with our DFT code for their energies, our DFT code for the band edges and the permittivity, and pydefect 0.10.1 for the correction", "known_error": "Twenty donors' levels were 0.15 eV from measured ones on average, but the seven deeper than 0.1 eV were 0.4 off and the worst 1.4; formation energies were 0.5 eV off for Schottky and Frenkel pairs, nearly all in halides, and a like calculation of neutral oxygen vacancies was 0.8 eV off. All those tests but the oxygen vacancies' had VASP's energies for the supercells, and not our DFT code's. The cells weren't relaxed again in our DFT code, which would usually change the energies only slightly. A capture's relaxation and emission peak are more sensitive to that."}, "notes": ["Charges from +1 to −1 were calculated, in a supercell of 90 atoms whose images lie 10.0 Å apart. There, at one mean-value k-point, away from Γ, VASP relaxed nine defect structures with PBEsol, and then, with r²SCAN, the best at each charge that the defect held. A relaxation stops, often at its first step in the second functional, once it is predicted to gain under 4 meV more in the first or 8 meV in the second, and that gain is counted. One that runs out of steps may have up to 50 meV left. The size correction (after Kumagai and Oba) uses a static permittivity of 27 to 45 by axis. Of two sites it is on the one that is lowest at a charge of +1, by 0.26 eV in PBEsol. Its other charges were started only there, and on another site its levels may differ.", "Only the nearest neighbours are listed, so longer bonds may be left out. In such a compound of Nb, HSE06's gap may be too wide as well as too narrow, and the levels' depths err with it. The edges' error also passes into the formation energies of charged states, and of those with a shallow or localised carrier.", "The remaining notes are on the crystal's structure and ground state.", "In a wide-gap oxide of Ti, V, Nb, Ta, Mo or W, the gap in r²SCAN is typically 0 to 15% below the measured edge of absorption, by our tests."], "caution": "Some of these results are doubtful; see the notes after them.", "values": {"host_band_gap_eV": 4.27, "stable_charges": [1, 0], "further_charges_may_be_stable": true, "transition_levels": [{"charges": "+1/0", "above_valence_band_eV": 3.91, "below_conduction_band_eV": 0.36, "kind": "electron localised at the defect"}], "formation_energy_with_fermi_level_at_valence_band_top_eV": {"+1": -3.37, "0": 0.54}, "formation_energy_with_fermi_level_in_mid_gap_eV": -1.24, "growth_for_these_energies": {"favours_the_defect": "most", "chemical_potentials_from_elements_at_0_K_eV": {"F": -4.86, "O": -4.1}, "in_equilibrium_with": ["solid MgO from the Materials Project", "solid BaF₂ from the Materials Project", "solid Ba₂Nb₅O₉ from the Materials Project"]}, "unpaired_electrons": {"+1": 0, "0": 1}, "capture_of_a_carrier": {"charge_before": 0, "captures": "hole", "zero_phonon_line_eV": 3.91, "relaxation_energy_eV": 0.88, "mean_phonon_energy_meV": 78, "huang_rhys_factor": 11.4, "classical_barrier_to_nonradiative_capture_eV": 2.59, "emission_peak_if_radiative_eV": 3.03, "emission_width_at_300_K_eV": 0.65}}, "structure": {"cell": {"a": 5.785, "c": 7.1}, "sites": [["Ba", "1a", 0, 0, 0], ["Ba", "2d", "1/3", "2/3", 0.3331], ["Mg", "1b", 0, 0, 0.5], ["Nb", "2d", "1/3", "2/3", 0.8212], ["O", "3e", 0.5, 0, 0], ["O", "6i", 0.1718, 0.8282, 0.6745]], "relaxed_in": "r²SCAN", "starting_structure": "a measured one from the Crystallography Open Database"}, "ground_state": {"method": "r²SCAN", "program": "our DFT code", "energy_above_hull_meV_per_atom": 0, "magnetic_order": "none"}, "notes_on_the_results": {"notes": ["Aligned by the mean electrostatic potential, HSE06's valence-band top lies 0.74 eV below r²SCAN's, and its conduction-band bottom 0.30 eV above r²SCAN's, whose gap is 3.24 eV with the supercell's settings. Unless it is said below, a deep level stays put while those edges move, so its depth changes by that edge's shift.", "The formation energies and levels are from single points in our DFT code with r²SCAN, at the same k-point, on the structures that VASP relaxed: the perfect cell's and the defect's at a charge of +1, and also as the trapped electron distorts it. The elements' energies are our DFT code's too, as the chemical potentials are. The structures, the spins, the orbitals that decide which states count and the relaxation that follows a capture are VASP's. So are r²SCAN's own gap and band edges above, and the energy by which the perfect crystal traps a carrier, which therefore compares only roughly with the energies here.", "At the level (+1/0) the electron is localised on a single Nb (one with 1 F and 5 O neighbours). Its energy is taken from the orbital that it fills, in the distorted cell with that orbital empty, since r²SCAN would spread it out, and moves with the conduction-band bottom from r²SCAN to HSE06. It isn't known whether the defect can turn negative, since no starting structure put a second electron into the first one's distortion.", "At a charge of +1, it has 1 Mg at 2.08 Å, 1 Nb at 2.23 Å and 4 Ba at 2.90 to 2.93 Å, where O had 1 Nb at 1.92 Å, 1 Mg at 2.12 Å and 4 Ba at 2.88 to 2.92 Å. At a charge of 0 the defect has the localised electron. 67% of its orbital is on one Nb, with 7% on one O and 6% on another Nb nearby. The first Nb's 5 bonds to O, of 1.90 to 2.06 Å, lengthen by between 0.00 and 0.10 Å, and its bond to F, of 2.23 Å, hardly changes.", "At a charge of 0 the defect can capture a hole from the valence-band top, which frees 3.91 eV. The atoms then move, by 1.7 amu^½ Å in mass-weighted distance, and give 0.88 eV to phonons, so the emission peaks at 3.03 eV. Of that relaxation, 0.32 eV is the correction for the cell's size, mostly for the ions' polarisation beyond it. The motion and its forces are only those within the cell. By the forces that set off that motion, the phonons' mean energy is 78 meV, and so the Huang–Rhys factor is 11. That makes the band 0.62 eV wide at half its height in the cold, and 0.65 eV at 300 K. The two states' parabolas cross 2.6 eV up, which is the classical barrier to capture without light. Any error in HSE06's gap passes into these energies. Stiff modes rule the phonons' mean energy, so the Huang–Rhys factor is a lower bound. The hole is taken from its band's edge, though by this method it first traps itself in this crystal, by 0.48 eV, which would lower the zero-phonon line by as much. In our tests in GaN, this method's emission peaks were 0.15 to 0.9 eV too low.", "At a charge of −1 the extra electrons spread widely from each of the search's usual starting structures that settled in PBEsol, whose conduction band lies too low. So four distorted starting structures were relaxed again at a k-point where that band lies 0.11 eV higher. None gave a settled structure with those electrons localised in the gap. A DX centre isn't ruled out.", "F₂ and O₂ are taken as no richer than at 1000 K and 1 bar, and all else is at 0 K. With the Fermi level less than 3.37 eV above the valence-band top its energy is below zero, so it would form until it had pushed the Fermi level back."]}, "run_times": {"this_property": ["Our DFT code, r²SCAN single point, 4 runs: from 8 s (15 atoms, 4×4×4 k-mesh) to 43 s (90 atoms, 1 k-point) on 4 vCPUs, summing to 2.1 min.", "Our DFT code, HSE06 single point with band energies (15 atoms, 36 k-points, bands at 2 k-points): 39 s on 16 vCPUs (AMD EPYC).", "Our DFT code, r²SCAN single point with band energies, 2 runs (15 atoms, 100 k-points): 9 s (bands at 4 k-points) and 14 s (bands at 16 k-points) on 4 vCPUs.", "Our DFT code, r²SCAN DFPT Γ-point phonons, permittivity and Born charges with their ground state (15 atoms, 4×4×4 k-mesh, further k-points of its own for the field's response): 44 s on 16 vCPUs (Intel Xeon).", "pydefect, finite-size charge corrections, 12 runs: 2 to 3 s each on 4 vCPUs, summing to 28 s.", "Its runs, timed or not, include those on the perfect crystal, and any on an element, but not those behind its hull of competing phases."]}}